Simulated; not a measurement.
{"formula": "RbCrP2Se5S2", "space_group": "C2", "property": "Bader charges", "method": {"name": "r²SCAN+rVV10, with Bader's analysis of the density", "program": "our DFT code", "known_error": "In our tests on over 100 crystals, our DFT code's and VASP's mean charges of an element differed by 0.01 e in the median, and by about 0.3 e at most, in perchlorates, where our DFT code's match a calculation with all the electrons."}, "notes": ["Sites are numbered by element in the order of the structure's list, and are given only where an element's atoms differ by 0.05 e or more.", "A Bader charge is not an oxidation state: in a salt it's usually smaller, and in an alloy it also counts how the atoms share the space.", "Our own script averages the atoms' charges, and gives any maximum of the density on a bond between two like atoms of a non-metal or metalloid to those atoms.", "The remaining notes are on the crystal's structure and ground state.", "Without a U, the gap in r²SCAN+rVV10 of a compound with moments on an open d shell can be several times too narrow.", "r²SCAN+rVV10 can choose the wrong magnetic order, or give one to a crystal that really has none."], "values": {"mean_charges_e": {"Rb": 0.85, "Cr": 1.31, "P": 0.83, "Se": -0.43, "S": -0.84}, "charges_of_unlike_sites_e": {"Se1": -0.29, "Se2": -0.47, "Se3": -0.46}, "mean_basin_volumes_Å3": {"Rb": 29.3, "Cr": 10.6, "P": 13.6, "Se": 32.0, "S": 30.3}}, "structure": {"cell": {"a": 9.025, "b": 9.764, "c": 6.689, "beta": 99.22}, "sites": [["Rb", "2a", 0, 0, 0], ["Cr", "2b", 0, 0.5901, 0.5], ["P", "4c", 0.2024, 0.2504, 0.5785], ["Se", "2b", 0, 0.1069, 0.5], ["Se", "4c", 0.1491, 0.6204, 0.2112], ["Se", "4c", 0.1818, 0.7667, 0.6836], ["S", "4c", 0.1488, 0.4227, 0.7172]], "relaxed_in": "r²SCAN+rVV10", "starting_structure": "a calculated one from the Open Quantum Materials Database"}, "ground_state": {"method": "r²SCAN+rVV10", "program": "our DFT code", "energy_above_hull_meV_per_atom": 1, "magnetic_order": "antiferromagnetic"}, "run_times": {"this_property": ["Our DFT code, r²SCAN+rVV10 single point with Bader charges (22 atoms, 72 k-points, spin-polarised): 2.2 min on 16 vCPUs (Intel Xeon)."]}}